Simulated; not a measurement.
{"formula": "Y4Bi2PSe", "space_group": "P2/m", "property": "Bader charges", "method": {"name": "r²SCAN+rVV10, with Bader's analysis of the density", "program": "our DFT code", "known_error": "In our tests on over 100 crystals, our DFT code's and VASP's mean charges of an element differed by 0.01 e in the median, and by about 0.3 e at most, in perchlorates, where our DFT code's match a calculation with all the electrons."}, "notes": ["A Bader charge is not an oxidation state: in a salt it's usually smaller, and in an alloy it also counts how the atoms share the space.", "Our own script averages the atoms' charges, and gives any maximum of the density on a bond between two like atoms of a non-metal or metalloid to those atoms.", "Electrons between the atoms, as in an electride, count as an atom's unless the density has a maximum there.", "The values leave out spin–orbit coupling."], "structure": {"cell": {"a": 7.327, "b": 4.218, "c": 7.382, "beta": 109.26}, "sites": [["Y", "2m", 0.2335, 0, 0.725], ["Y", "2n", 0.2472, 0.5, 0.2704], ["Bi", "1a", 0, 0, 0], ["Bi", "1e", 0.5, 0.5, 0], ["P", "1f", 0, 0.5, 0.5], ["Se", "1g", 0.5, 0, 0.5]], "relaxed_in": "r²SCAN+rVV10", "starting_structure": "a calculated one from the Alexandria database"}, "values": {"mean_charges_e": {"Y": 1.74, "Bi": -1.68, "P": -2.02, "Se": -1.56}, "mean_basin_volumes_Å3": {"Y": 16.4, "Bi": 41.6, "P": 33.3, "Se": 33.2}}, "ground_state": {"method": "r²SCAN+rVV10", "program": "our DFT code", "energy_above_hull_meV_per_atom": 67, "magnetic_order": "none"}, "run_times": {"this_property": ["Our DFT code, r²SCAN+rVV10 single point with Bader charges (8 atoms, 420 k-points): 16 s on 16 vCPUs (AMD EPYC)."]}}